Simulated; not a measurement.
{"formula": "Sr2TaN3", "space_group": "C2/c", "property": "point defect", "of": {"defect": "Sr on Ta's site"}, "method": {"name": "DD-RSH-CAM supercell at one k-point, with the atoms held where r²SCAN left them after a search in PBEsol, and corrected for its size", "program": "VASP 6.6.1, with our DFT code for the band gap and the permittivities, and pydefect 0.10.1 for the correction", "known_error": "This sort of defect wasn't checked systematically, but donors' levels deeper than 0.1 eV were 0.4 eV from measured ones on average, and anion vacancies' 0.2 eV."}, "notes": ["Charges from +3 to −3 were calculated, in a supercell of 72 atoms whose images lie 10.6 Å apart. There, at one mean-value k-point, away from Γ, VASP relaxed 30 defect structures with PBEsol, and then, with r²SCAN, the best at each charge that the defect held. A relaxation stops, often at its first step in the second functional, once it is predicted to gain under 4 meV more in the first or 8 meV in the second, and that gain is counted. One that runs out of steps may have up to 50 meV left. The size correction (after Kumagai and Oba) uses a static permittivity of 12.4 to 15.8 by axis.", "This Sr has no valence electron left to give once the defect's charge is −3, so at +3 the further holes are on the host's atoms. Only the nearest neighbours are listed, so longer bonds may be left out.", "The remaining notes are on the crystal's structure and ground state.", "The gap in r²SCAN is typically 20 to 30% too narrow, by our tests."], "caution": "Some of these results are doubtful; see the notes after them.", "values": {"host_band_gap_eV": 4.0, "stable_charges": null, "transition_levels": [{"charges": "+3/0", "above_valence_band_eV": null, "below_conduction_band_eV": null}, {"charges": "0/-3", "above_valence_band_eV": 2.89, "below_conduction_band_eV": 1.11}]}, "structure": {"cell": {"a": 6.014, "b": 11.276, "c": 12.593, "beta": 92.23}, "sites": [["Sr", "8f", 0.2309, 0.116, 0.4234], ["Sr", "8f", 0.2445, 0.2013, 0.8594], ["Ta", "8f", 0.2347, 0.4982, 0.3364], ["N", "4e", 0, 0.5822, 0.25], ["N", "4e", 0, 0.9999, 0.25], ["N", "8f", 0.1714, 0.3373, 0.3745], ["N", "8f", 0.2117, 0.0934, 0.0411]], "relaxed_in": "r²SCAN", "starting_structure": "a measured one from the Crystallography Open Database"}, "ground_state": {"method": "r²SCAN", "program": "our DFT code", "energy_above_hull_meV_per_atom": 0, "magnetic_order": "none"}, "notes_on_the_results": {"notes": ["VASP then ran DD-RSH-CAM on seven of the defect's structures and on the perfect cell, with the atoms held. Those are the states that were stable in r²SCAN or might become so, and the hybrid hasn't tested any other charge. The valence-band top is the perfect cell's highest level, moved by r²SCAN's step from its k-point to the true top, and the gap of 4.0 eV is DD-RSH-CAM's by our DFT code. These values leave out spin–orbit coupling, which hardly changes the ground state's gap. DD-RSH-CAM's share of exact exchange falls from 100% at short range to 19% at long range, which is the inverse of the crystal's electronic permittivity, and is half way between at 0.4 Å. Where a band edge is made of d levels whose shell isn't full, DD-RSH-CAM's gap can be far too wide: by 1 to 3 eV in the monoxides from MnO to NiO (Liu et al., 2020, J. Phys.: Condens. Matter 32, 015502). In our tests it is 0.7 eV too wide in TiO₂, whose shell is empty, and in LiCoO₂, whose cobalt has no moment, it is 6.5 eV where HSE06 gives 4.2.", "The study in r²SCAN has these doubts. The closed shell at a charge of +1 came out unstable beside a stable open one, from whose structure it wasn't started. So a lower form or spin of it may have been missed, and its energy and levels aren't settled. The hybrid ran only on its structures, so a level beside a charge of +1 isn't settled here either.", "As the Fermi level rises through the gap, the defect's charge seems to go from +3 to 0, then −3. (+3/0) isn't settled, and came out 1.39 eV above the valence-band top and 2.61 eV below the conduction-band bottom. It takes more than one electron at once (negative U), and there the charge +2 lies 0.07 eV higher and +1 lies 0.67 eV higher. (0/−3) lies 2.89 eV above the valence-band top and 1.11 eV below the conduction-band bottom. It takes more than one electron at once (negative U), and there the charge −1 lies 1.22 eV higher and −2 lies 0.24 eV higher.", "Counting from the valence-band top, the study from r²SCAN's energies, in HSE06's gap of 3.5 eV, has (+3/0) at 1.04 eV; (0/−3) at 2.32 eV. That puts (+3/0) 2.47 eV and (0/−3) 1.19 eV below HSE06's conduction-band bottom. Not all of that study's levels are settled.", "At a charge of −3, it has 4 N at 2.35 to 2.42 Å, where Ta had 4 N at 1.90 to 1.99 Å. At a charge of 0, with one unpaired electron and 80% of the atoms' spin on two N, it has 5 N at 2.37 to 2.85 Å, where Ta had 4 N at 1.90 to 1.99 Å, and lies 0.6 Å off the site, and one N atom has moved 3.0 Å off its site, and two N have formed a bond of 1.28 Å. At a charge of +3, it has 5 N at 2.40 to 2.73 Å, where Ta had 4 N at 1.90 to 1.99 Å, and lies 0.6 Å off the site, and 2 N atoms have moved 2.1 to 2.4 Å off their sites, and two N have formed a bond of 1.33 Å.", "At a charge of +3, DD-RSH-CAM leaves a force of 2.1 eV/Å, net of any in the perfect cell, on an atom, so that state might gain up to some tenths of an eV by relaxing.", "The remaining notes are on the crystal's structure and ground state.", "An estimate puts this formula's other structure higher. It rests on a stored DFT result in our DFT code's r²SCAN+rVV10, shifted by a fit to the scale of our DFT code's r²SCAN. Only the shift depends on a structure that a learned potential relaxed."]}, "run_times": {"this_property": ["Our DFT code, r²SCAN DFPT permittivity and Born charges with their ground state (24 atoms, 40 k-points, further k-points of its own for the field's response): 41 s on 16 vCPUs (AMD EPYC).", "Our DFT code, RPA@r²SCAN dielectric matrix at one q-point with its ground state (24 atoms, 3 k-points, 1,780 empty bands, 150 eV screening cutoff): 91 s on 16 vCPUs (AMD EPYC).", "Our DFT code, DD-RSH-CAM single point (24 atoms, 24 k-points): 3.4 min on 16 vCPUs (AMD EPYC).", "Our DFT code, DD-RSH-CAM's screened stand-in single point with band energies (24 atoms, 24 k-points, bands at 6 k-points): 5.0 min on 16 vCPUs (AMD EPYC).", "Our DFT code, r²SCAN single point (24 atoms, 24 k-points): 18 s on 4 vCPUs (AMD EPYC).", "Our DFT code, HSE06 single point with band energies (24 atoms, 24 k-points, bands at 6 k-points): 3.8 min on 16 vCPUs (AMD EPYC).", "Our DFT code, r²SCAN single point with band energies (24 atoms, 50 k-points, bands at 4 k-points): 10 s on 16 vCPUs (AMD EPYC).", "Our DFT code, r²SCAN DFPT Γ-point phonons, permittivity and Born charges with their ground state (24 atoms, 40 k-points, further k-points of its own for the field's response): 67 s on 16 vCPUs (AMD EPYC).", "pydefect, finite-size charge corrections, 39 runs: 2 to 4 s each on 4 vCPUs, summing to 94 s.", "Its runs, timed or not, include those on the perfect crystal, and the semilocal search for the defect's structures."]}}